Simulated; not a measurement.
{"formula": "CaMg2MnH8", "space_group": "P-3m1", "property": "Bader charges", "method": {"name": "r²SCAN, with Bader's analysis of the density", "program": "our DFT code", "known_error": "In our tests on over 100 crystals, our DFT code's and VASP's mean charges of an element differed by 0.01 e in the median, and by about 0.3 e at most, in perchlorates, where our DFT code's match a calculation with all the electrons."}, "notes": ["Sites are numbered by element in the order of the structure's list, and are given only where an element's atoms differ by 0.05 e or more.", "A Bader charge is not an oxidation state: in a salt it's usually smaller, and in an alloy it also counts how the atoms share the space.", "Our own script averages the atoms' charges, and gives any maximum of the density on a bond between two like atoms of a non-metal or metalloid to those atoms.", "The remaining notes are on the crystal's structure and ground state.", "r²SCAN can choose the wrong magnetic order, or give one to a crystal that really has none."], "caution": "The crystal's structure or ground state is in some doubt; see the notes after the results.", "structure": {"cell": {"a": 4.523, "c": 6.156}, "sites": [["Ca", "1a", 0, 0, 0], ["Mg", "2d", "1/3", "2/3", 0.3685], ["Mn", "1b", 0, 0, 0.5], ["H", "2d", "1/3", "2/3", 0.063], ["H", "6i", 0.168, 0.832, 0.6496]], "relaxed_in": "r²SCAN", "starting_structure": "a calculated one, made by putting other elements into a structure from the Materials Project or the Crystallography Open Database and relaxing it with the learned potential PET-OMat"}, "values": {"mean_charges_e": {"Ca": 1.55, "Mg": 1.67, "Mn": 0.37, "H": -0.66}, "charges_of_unlike_sites_e": {"H1": -0.78, "H2": -0.62}, "mean_basin_volumes_Å3": {"Ca": 13.9, "Mg": 5.5, "Mn": 11.3, "H": 9.1}}, "ground_state": {"method": "r²SCAN", "program": "our DFT code", "energy_above_hull_meV_per_atom": 26, "magnetic_order": "antiferromagnetic", "kind_of_order_is_decided_in_this_method": false}, "notes_on_the_results": {"notes": ["The remaining notes are on the crystal's structure and ground state.", "The magnetic order is undecided, since the lowest states are too close to rank with confidence.", "The gap depends on the order: in r²SCAN and on the same k-points, another state, with a net moment of 1.0 μB per formula unit, has a gap that is 0.23 eV narrower.", "Without a U, the gap in r²SCAN of a compound with moments on an open d shell can be several times too narrow."]}, "run_times": {"this_property": ["Our DFT code, r²SCAN single point with Bader charges (24 atoms, 192 k-points, spin-polarised): 18 s on 16 vCPUs (Intel Xeon)."]}}